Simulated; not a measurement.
{"formula": "C36H24Cl4N2O8", "space_group": "P-1", "property": "relaxed structure and formation energy", "method": {"name": "r²SCAN+rVV10", "program": "dft", "known_error": "On molecular and organic crystals with hydrogen in our tests, none with a Hubbard U, it put 14 formation energies 0.1 eV per atom below their measured enthalpies, and made volumes 5% too small, on average. Its competing phases and elements may have used any of our builds. Put on one zero, their energies agreed within 0.13 meV per atom in nine of ten, but about one magnetic run in fifty ended in another state."}, "notes": ["The hull is built from a list of measured and predicted phases of these elements, in the same method. Most of those were relaxed by a learned potential and then loosely by DFT, which in a few left the potential's cell as it was.", "The formation energy leaves out zero-point energy, which matters with so much hydrogen, and in our tests those of compounds rich in N–H bonds lay 0.06 to 0.19 eV per atom below their measured enthalpies.", "The cohesive energy is relative to free atoms, and not to free molecules.", "An organic compound can lie far above the hull and still keep, since its bonds change only over high barriers.", "The groups are judged by their atoms' distances, and leave out bonds to metals.", "A label such as C1 counts that element's sites, in the structure's order.", "The formation energy is relative to graphite, H₂ molecules, O₂ molecules, N₂ molecules and Cl₂ molecules.", "Our list of phases has no other structure of this formula, so none was compared.", "In a crystal of molecules, the gap in r²SCAN+rVV10 was typically 35 to 45% narrower than by G₀W₀ in our tests."], "values": {"formation_energy_eV_per_atom": -0.236, "energy_above_hull_meV_per_atom": 258, "cohesive_energy_eV_per_atom": 5.25, "band_gap_eV": 2.11, "gap_is_direct": false, "least_direct_gap_eV": 2.14, "density_g_per_cm3": 1.63, "volume_Å3_per_atom": 10.37, "magnetic_order": "none", "covalent_groups_of_non_metals_per_formula_unit": {"C13H10Cl2N": 2, "C10H4O8": 1}, "dimensions_of_bonding": 0, "is_polar": false, "nearest_neighbours_Å": {"H–O": 1.06, "H–N": 1.07, "C–H": 1.08, "C–O": 1.22, "C–C": 1.35, "C–Cl": 1.72}, "neighbours": {"C1, C3, C4 and C15": "3 C at 1.39 to 1.52 Å", "C2, C6, C7, C8, C11, C13, C14 and C18": "1 H at 1.08 to 1.09 Å and 2 C at 1.35 to 1.45 Å (C–C–C 119 to 126°)", "C5 and C12": "2 C at 1.39 to 1.41 Å (121 to 123° apart) and 1 Cl at 1.72 to 1.73 Å", "C9 and C10": "2 O at 1.22 to 1.31 Å (121 to 124° apart) and 1 C at 1.51 to 1.52 Å", "C16 and C17": "1 H at 1.08 Å, 1 N at 1.34 Å and 1 C at 1.37 Å (N–C–C 120 to 121°)", "H1": "2 O at 1.06 and 1.38 Å (171° apart)", "H2, H3, H4, H5, H6, H7, H8, H9, H11 and H12": "1 C at 1.08 to 1.09 Å", "H10": "1 N at 1.07 Å, facing 1 O at 1.55 Å (N–H···O 176°)", "O1": "1 H at 1.06 Å and 1 C at 1.31 Å", "O2": "1 C at 1.27 Å and 1 H at 1.38 Å", "O3 and O4": "1 C at 1.22 to 1.25 Å", "N": "1 H at 1.07 Å and 2 C at 1.34 Å (C–N–C 121°)", "Cl1 and Cl2": "1 C at 1.72 to 1.73 Å"}, "lowest_mixture_of_other_formulas": [{"formula": "C", "share_of_atoms": 0.48}, {"formula": "(H3O)Cl·3H2O", "space_group": "P2_1", "share_of_atoms": 0.189, "formation_energy_eV_per_atom": -1.045, "structure_is_by_analogy": true}, {"formula": "NH4Cl", "space_group": "P-43m", "share_of_atoms": 0.162, "formation_energy_eV_per_atom": -0.706, "structure_is_from": "the Materials Project"}, {"formula": "(H3O)Cl·2H2O", "space_group": "Cc", "share_of_atoms": 0.149, "formation_energy_eV_per_atom": -1.036, "structure_is_from": "the Materials Project"}, {"formula": "CO2", "space_group": "Pa-3", "share_of_atoms": 0.02, "formation_energy_eV_per_atom": -1.384, "structure_is_from": "the Materials Project"}], "energy_above_that_mixture_meV_per_atom": 258}, "structure": {"cell": {"a": 7.208, "b": 9.359, "c": 12.421, "alpha": 69.21, "beta": 80.43, "gamma": 80.61}, "sites": [["C", "2i", -0.0004, 0.4397, 0.2761], ["C", "2i", 0.027, 0.5506, 0.1653], ["C", "2i", 0.0823, 0.9652, 0.8992], ["C", "2i", 0.089, 0.9365, 0.1034], ["C", "2i", 0.0976, 0.2924, 0.2902], ["C", "2i", 0.1136, 0.5245, 0.6271], ["C", "2i", 0.142, 0.5185, 0.0741], ["C", "2i", 0.1656, 0.9062, 0.002], ["C", "2i", 0.1881, 0.9123, 0.8017], ["C", "2i", 0.2028, 0.8537, 0.2048], ["C", "2i", 0.2093, 0.2552, 0.1996], ["C", "2i", 0.2298, 0.3693, 0.0918], ["C", "2i", 0.2391, 0.3985, 0.6339], ["C", "2i", 0.3353, 0.4657, 0.4194], ["C", "2i", 0.3475, 0.3665, 0.5342], ["C", "2i", 0.4287, 0.8045, 0.5423], ["C", "2i", 0.4381, 0.4249, 0.3293], ["C", "2i", 0.4738, 0.2311, 0.5514], ["H", "2i", 0.0155, 0.0997, 0.6897], ["H", "2i", 0.0415, 0.3335, 0.8487], ["H", "2i", 0.0944, 0.6096, 0.5423], ["H", "2i", 0.166, 0.607, -0.0097], ["H", "2i", 0.2672, 0.3137, 0.7175], ["H", "2i", 0.2482, 0.5754, 0.3988], ["H", "2i", 0.2969, 0.8314, 0.0036], ["H", "2i", 0.2831, 0.1408, 0.2136], ["H", "2i", 0.3329, 0.9082, 0.5359], ["H", "2i", 0.3784, 0.7417, 0.7229], ["H", "2i", 0.4335, 0.4972, 0.2395], ["H", "2i", 0.4935, 0.1543, 0.6384], ["O", "2i", 0.1205, 0.8371, 0.3103], ["O", "2i", 0.178, 0.9981, 0.6973], ["O", "2i", 0.2866, 0.7843, 0.8307], ["O", "2i", 0.3663, 0.7985, 0.1884], ["N", "2i", 0.4504, 0.7093, 0.6506], ["Cl", "2i", 0.0885, 0.1515, 0.4254], ["Cl", "2i", 0.3674, 0.3229, 0.9787]], "relaxed_in": "r²SCAN+rVV10", "before_relaxation": {"source": "a measured one from the Crystallography Open Database", "space_group": "P-1", "cell": {"a": 7.505, "b": 9.682, "c": 12.452, "alpha": 69.07, "beta": 79.63, "gamma": 77.91}, "sites": [["C", "2i", 0.0024, 0.4377, 0.2773], ["C", "2i", 0.0293, 0.546, 0.1681], ["C", "2i", 0.0814, 0.9647, 0.8994], ["C", "2i", 0.0851, 0.9357, 0.1037], ["C", "2i", 0.0994, 0.2938, 0.2899], ["C", "2i", 0.1136, 0.5257, 0.6255], ["C", "2i", 0.1428, 0.5134, 0.0772], ["C", "2i", 0.1606, 0.9039, 0.0027], ["C", "2i", 0.1855, 0.9123, 0.8011], ["C", "2i", 0.1954, 0.8526, 0.2059], ["C", "2i", 0.2109, 0.257, 0.1997], ["C", "2i", 0.2305, 0.3681, 0.0937], ["C", "2i", 0.2376, 0.404, 0.6319], ["C", "2i", 0.3384, 0.4654, 0.4187], ["C", "2i", 0.3481, 0.3691, 0.5327], ["C", "2i", 0.4309, 0.8012, 0.5425], ["C", "2i", 0.4417, 0.4237, 0.3293], ["C", "2i", 0.4699, 0.2348, 0.5501], ["H", "2i", 0.0285, 0.0975, 0.694], ["H", "2i", 0.0315, 0.3566, 0.8435], ["H", "2i", 0.0988, 0.5946, 0.5519], ["H", "2i", 0.1601, 0.588, 0.0059], ["H", "2i", 0.2557, 0.3357, 0.7052], ["H", "2i", 0.2621, 0.5576, 0.4035], ["H", "2i", 0.2705, 0.838, 0.0043], ["H", "2i", 0.2712, 0.1597, 0.2102], ["H", "2i", 0.3507, 0.8914, 0.5302], ["H", "2i", 0.3876, 0.7338, 0.7073], ["H", "2i", 0.435, 0.488, 0.2535], ["H", "2i", 0.4838, 0.1694, 0.6249], ["O", "2i", 0.114, 0.835, 0.3102], ["O", "2i", 0.1788, 0.9979, 0.6982], ["O", "2i", 0.2787, 0.7852, 0.8283], ["O", "2i", 0.3532, 0.7982, 0.1904], ["N", "2i", 0.4484, 0.7083, 0.65], ["Cl", "2i", 0.0872, 0.1538, 0.4241], ["Cl", "2i", 0.368, 0.3219, 0.9797]]}}, "measured": ["Measured at 295 K: a = 7.505 Å, b = 9.682 Å, c = 12.452 Å, α = 69.07°, β = 79.63° and γ = 77.91° (Ortega et al., Photochemical & photobiological sciences : Official journal of the European Photochemistry Association and the European Society for Photobiology, 2018; COD 1549322). The relaxed volume is 6.5% smaller. In the measured cell, the relaxed fractional coordinates put every atom but H within 0.10 Å of its measured place, and every H within 0.23 Å. A measured place of H is often rough, above all where it was found with X-rays, which hardly see H and put it too near the atom that it is bonded to."], "notes_on_the_results": {"notes": ["DFT reaches this structure both by itself and after a learned potential has taken the relaxation's first steps. No distortion of lower symmetry was looked for, except any that an order of spins or orbitals brings, so the crystal may be unstable against one.", "Its volume ends 6% smaller than in the measured structure from which it began. The calculation leaves out thermal and zero-point expansion.", "The strongest bonds, judged by their lengths, form separate C₁₃H₁₀NCl₂ and C₁₀H₄O₈ groups, and the shortest contact between those is H–O at 1.55 Å. Between atoms other than H it is O–N at 2.62 Å.", "No moments survive from a start with parallel spins.", "The band gap is indirect, from the zone-boundary point k = (0.5, 0, 0) to the zone-boundary point k = (0.5, 0.5, 0). The least direct gap lies at the zone-boundary point k = (0.5, 0.5, 0). Here k is in the reciprocal axes of the conventional cell."]}, "run_times": {"relaxation_and_ground_state": ["The learned potential PET-MAD, first guess at the structure, which DFT may not use (74 atoms): 53 s on 4 vCPUs (Intel Xeon).", "r²SCAN+rVV10 single point, 2 runs (74 atoms, 12 k-points, spin-polarised): 13 to 21 s each on 16 vCPUs (AMD EPYC).", "r²SCAN+rVV10 relaxation, 5 runs (74 atoms): from 22 s (18 k-points, 2 steps) to 71 s (12 k-points, 17 steps) on 16 vCPUs (Intel Xeon), summing to 3.8 min.", "r²SCAN+rVV10 single point with band energies, 3 runs (74 atoms, 18 k-points): from 26 s (bands at 15 k-points) to 62 s (bands at 84 k-points) on 16 vCPUs (Intel Xeon), summing to 2.2 min.", "Together these used 1.8 vCPU-hours."]}}